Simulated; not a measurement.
{"material": "amorphous Nb₇₀Ge₃₀", "nominal_atomic_percent": {"Ge": 30.0, "Nb": 70.0}, "how_its_cells_were_made": "The learned potential PET-MAD-S 1.6 cooled 6 melts of about 100 atoms (starting temperature 2200 to 2500 K) at 17 to 20 K/ps, with its pressure corrected to DFT's, to 45% of their starting temperature, and then to 300 K in a few ps. VASP, in r²SCAN at one k-point, without spin, then relaxed each glass's atoms and volume at 0 K. So fast a quench leaves more disorder than a real glass has, and the composition may really crystallise or unmix.", "cell": "Number 4 of 6. One cell's values scatter about the glass's.", "atoms_in_the_cell": {"Ge": 30, "Nb": 70}, "structure": {"method": "A learned potential's quench, relaxed in r²SCAN by VASP.", "cubic_cell_side_angstrom": 12.058, "positions_angstrom": {"Ge": [[8.55, 6.92, 9.97], [0.99, 8.06, 0.94], [9.4, 7.13, 4.63], [4.82, 8.93, 6.92], [5.32, 3.6, 11.49], [2.29, 4.44, 0.17], [3.63, 11.55, 10.59], [8.0, 2.72, 3.82], [5.73, 6.44, 6.55], [8.73, 11.53, 11.39], [7.27, 10.73, 8.06], [11.91, 0.66, 6.95], [10.92, 4.6, 7.72], [10.24, 4.46, 0.19], [11.92, 10.39, 2.56], [0.35, 1.63, 3.29], [3.08, 2.37, 8.31], [10.66, 9.86, 11.95], [9.99, 8.51, 7.11], [0.97, 8.89, 5.0], [1.82, 4.86, 5.3], [7.8, 3.61, 7.7], [1.38, 7.66, 8.16], [6.81, 11.01, 1.25], [4.8, 10.54, 3.37], [4.62, 7.47, 10.91], [11.32, 5.32, 3.64], [8.19, 11.16, 4.53], [6.09, 6.66, 2.18], [4.19, 2.93, 4.12]], "Nb": [[5.2, 8.91, 1.19], [6.12, 0.99, 11.48], [6.15, 10.4, 10.63], [9.92, 2.09, 7.64], [4.97, 8.12, 4.25], [9.18, 9.45, 9.47], [2.0, 11.95, 8.38], [2.93, 9.42, 11.92], [4.57, 1.38, 6.24], [7.55, 1.21, 6.34], [1.7, 0.06, 1.51], [9.3, 10.64, 2.12], [7.85, 3.39, 0.02], [0.13, 4.61, 10.44], [6.29, 5.38, 9.13], [9.36, 4.39, 5.27], [3.06, 10.58, 5.88], [10.64, 7.14, 11.66], [3.86, 6.79, 8.45], [8.81, 5.86, 2.11], [11.74, 6.67, 6.0], [10.2, 1.97, 11.1], [7.64, 8.74, 3.25], [0.16, 9.93, 7.43], [5.06, 12.04, 8.48], [10.67, 8.03, 2.34], [7.49, 8.73, 6.11], [4.26, 11.76, 1.09], [1.8, 6.85, 10.73], [0.89, 11.99, 11.05], [3.98, 4.36, 6.8], [2.43, 9.53, 2.72], [0.4, 2.34, 8.98], [10.98, 11.79, 9.35], [0.41, 9.27, 10.17], [6.45, 8.18, 8.94], [6.27, 3.7, 5.6], [2.85, 7.26, 5.9], [1.77, 3.78, 2.88], [8.33, 1.2, 1.59], [2.01, 2.11, 5.87], [6.05, 1.0, 3.37], [7.13, 6.02, 4.44], [10.36, 3.15, 2.47], [11.09, 6.94, 8.95], [3.85, 2.51, 1.48], [0.61, 11.52, 4.86], [5.84, 11.07, 5.66], [10.94, 0.38, 1.14], [1.61, 6.78, 3.43], [3.15, 9.49, 8.94], [0.52, 2.53, 0.44], [0.24, 5.58, 1.28], [9.63, 11.24, 6.88], [8.1, 8.58, 0.36], [9.28, 4.3, 9.74], [8.47, 6.28, 7.27], [6.94, 6.02, 11.83], [3.09, 0.55, 3.8], [3.48, 4.6, 9.86], [10.05, 0.99, 4.61], [3.0, 2.02, 10.9], [3.46, 6.53, 1.31], [6.19, 3.98, 2.17], [8.01, 1.03, 9.32], [10.41, 9.6, 4.7], [11.69, 3.2, 5.55], [5.65, 2.66, 8.92], [1.53, 5.03, 7.93], [4.24, 5.51, 3.97]]}}, "density": {"method": "The volume that VASP's r²SCAN gave after the learned potential's quench.", "known_error": "Against 31 measured amorphous metals it was 3% high on average, and its root-mean-square error in a change was 9%.", "g_per_cm3": 8.22}, "resistivity": {"method": "Calculated by the Kubo–Greenwood formula, in r²SCAN without spin, by our plane-wave PAW DFT code, at 500 eV on a shifted 3×3×3 mesh. The formula's delta function is broadened to a half-width of 0.1 eV at 1/e of its height. The conductivity is averaged over the axes. The structure is VASP's relaxed one, with no thermal motion, so the temperature enters only by the Fermi function. Spin–orbit coupling, localisation beyond the cell, and a real sample's impurities, voids and surfaces are left out.", "known_error": "It narrowly missed our bar on 93 measured amorphous metals with under 40% of Mn, Fe and Co. It was about 10% low on average, and the root-mean-square error of the logarithm was 26% (32% among films), against 53% for one constant. By a split made afterwards, the 71 that are based on transition metals give 21% against 28%, with 83% of clearly different pairs in the right order, where our bar is 85%. All ten that measure over 300 µΩ cm came out at 0.4 to 0.7 of that. Only one of the 93 held nitrogen, and none was a boride or phosphide of an early transition metal.", "at_300_k_microohm_cm": 183.0, "at_other_broadenings_microohm_cm": {"0.05 eV": 181.0, "0.2 eV": 176.0, "0.4 eV": 164.0}, "notes_on_the_results": {"cautions": ["Among the checked alloys that were calculated at 100 to 200 µΩ cm, one constant did as well as this method (22%), so a small difference from another such alloy may not be real."]}}, "density_of_states": {"method": "Our sums over the same levels, in r²SCAN without spin, by our plane-wave PAW DFT code, each broadened by exp(−x²/s²) with s = 0.15 eV, and counting both spins.", "known_error": "It wasn't checked against measurements. A measured Sommerfeld coefficient is larger than the bare one, by the electrons' coupling to vibrations and spins.", "at_the_fermi_level_per_ev_and_atom": 0.61}, "run_times": ["r²SCAN ground state and Kubo–Greenwood sums in our DFT code (100 atoms): 323 s on 16 vCPUs (AMD EPYC)."]}